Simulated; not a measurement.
{"formula": "Ca4Ni3Bi8", "space_group": "P-4m2", "property": "Bader charges", "method": {"name": "r²SCAN+rVV10, with Bader's analysis of the density", "program": "our DFT code", "known_error": "In our tests on over 100 crystals, our DFT code's and VASP's mean charges of an element differed by 0.01 e in the median, and by about 0.3 e at most, in perchlorates, where our DFT code's match a calculation with all the electrons."}, "notes": ["Sites are numbered by element in the order of the structure's list, and are given only where an element's atoms differ by 0.05 e or more.", "A Bader charge is not an oxidation state: in a salt it's usually smaller, and in an alloy it also counts how the atoms share the space.", "Our own script averages the atoms' charges, and gives any maximum of the density on a bond between two like atoms of a non-metal or metalloid to those atoms.", "Electrons between the atoms, as in an electride, count as an atom's unless the density has a maximum there.", "The values leave out spin–orbit coupling."], "structure": {"cell": {"a": 4.505, "c": 19.446}, "sites": [["Ca", "2g", 0, 0.5, 0.1178], ["Ca", "2g", 0, 0.5, 0.6163], ["Ni", "1a", 0, 0, 0], ["Ni", "1b", 0.5, 0.5, 0], ["Ni", "1c", 0.5, 0.5, 0.5], ["Bi", "2e", 0, 0, 0.251], ["Bi", "2f", 0.5, 0.5, 0.2501], ["Bi", "2g", 0, 0.5, 0.439], ["Bi", "2g", 0, 0.5, 0.9314]], "relaxed_in": "r²SCAN+rVV10", "starting_structure": "a calculated one from the Alexandria database"}, "values": {"mean_charges_e": {"Ca": 1.37, "Ni": -0.4, "Bi": -0.54}, "charges_of_unlike_sites_e": {"Ni1": -0.35, "Ni2": -0.35, "Ni3": -0.49, "Bi1": -0.54, "Bi2": -0.55, "Bi3": -0.6, "Bi4": -0.47}, "mean_basin_volumes_Å3": {"Ca": 14.7, "Ni": 16.8, "Bi": 35.7}}, "ground_state": {"method": "r²SCAN+rVV10", "program": "our DFT code", "energy_above_hull_meV_per_atom": 66, "magnetic_order": "none"}, "run_times": {"this_property": ["Our DFT code, r²SCAN+rVV10 single point with Bader charges (15 atoms, 256 k-points): 35 s on 16 vCPUs (AMD EPYC)."]}}